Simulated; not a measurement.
{"formula": "CuZn11Ga17", "space_group": "Cm", "property": "relaxed structure and formation energy", "method": {"name": "r²SCAN", "program": "dft", "known_error": "On alloys and other crystals with few anions or none in our tests, it missed measured formation enthalpies by 0.05 eV per atom and volumes by 1.5% on average. Its competing phases and elements may have used any of our builds. Put on one zero, their energies agreed within 0.13 meV per atom in nine of ten, but about one magnetic run in fifty ended in another state."}, "notes": ["DFT took every step of the relaxation. No distortion of lower symmetry was looked for, except any that an order of spins or orbitals brings, so the crystal may be unstable against one.", "The hull is built from a list of measured and predicted phases of these elements, in the same method. Most of those were relaxed by a learned potential and then loosely by DFT, which in a few left the potential's cell as it was.", "In our tests the cohesive energies of 22 transition metals missed by 0.4 eV per atom on average, and a compound carries its elements' errors in proportion.", "The states at the Fermi level are averaged over about 0.1 eV.", "A label such as Zn1 counts that element's sites, in the structure's order.", "The formation energy is relative to fcc Cu, hcp Zn and α-Ga.", "Our list of phases has no other structure of this formula, so none was compared."], "caution": "Some of these results are doubtful; see the notes after them.", "values": {"formation_energy_eV_per_atom": 0.086, "energy_above_hull_meV_per_atom": 99, "cohesive_energy_eV_per_atom": 2.27, "band_gap_eV": 0.0, "states_at_fermi_level_per_eV_per_atom": 0.27, "unenhanced_sommerfeld_coefficient_mJ_per_K2_per_mol_of_atoms": 0.63, "density_g_per_cm3": 6.75, "volume_Å3_per_atom": 16.7, "magnetic_order": "none", "dimensions_of_bonding": 3, "is_polar": true, "nearest_neighbours_Å": {"Cu–Ga": 2.49, "Ga–Ga": 2.51, "Cu–Zn": 2.52, "Zn–Ga": 2.53, "Zn–Zn": 2.58}, "neighbours": {"Cu": "7 Ga at 2.49 to 2.75 Å and 3 Zn (1 at 2.52 and 2 at 2.65 Å)", "Zn1": "1 Cu at 2.52 Å, 8 Ga at 2.53 to 2.93 Å and 2 Zn at 3.15 Å", "Zn2 and Zn4": "7 Ga at 2.64 to 2.81 Å and 3 Zn at 2.61 to 2.83 Å", "Zn3": "8 Ga at 2.56 to 3.11 Å and 2 Zn at 2.58 and 3.15 Å", "Zn5": "7 Ga at 2.62 to 2.84 Å, 2 Zn at 2.64 and 2.82 Å and 1 Cu at 2.65 Å", "Zn6": "7 Ga at 2.57 to 3.02 Å and 3 Zn (1 at 2.58, 1 at 2.61 and 1 at 2.65 Å)", "Ga1": "1 Cu at 2.49 Å, 7 Ga at 2.55 to 3.18 Å and 4 Zn (2 at 2.81 and 2 at 3.11 Å)", "Ga2": "4 Ga (1 at 2.51, 1 at 2.55 and 2 at 2.65 Å) and 3 Zn (1 at 2.53 and 2 at 2.56 Å)", "Ga3": "5 Zn (1 at 2.67, 2 at 2.69 and 2 at 2.77 Å) and 7 Ga at 2.95 to 3.33 Å", "Ga4": "4 Ga (1 at 2.51, 2 at 2.78 and 1 at 2.79 Å) and 6 Zn (2 at 2.76 and 4 at 2.78 Å)", "Ga5": "6 Zn (2 at 2.73, 2 at 2.76 and 2 at 2.87 Å) and 6 Ga (3 at 2.79 to 2.91 and 3 at 3.33 to 3.37 Å)", "Ga6": "5 Zn (4 at 2.62 to 2.64 and 1 at 2.96 Å) and 6 Ga at 2.90 to 3.13 Å", "Ga7": "4 Zn (1 at 2.62, 2 at 2.66 and 1 at 2.68 Å), 1 Cu at 2.75 Å and 6 Ga at 2.79 to 3.13 Å", "Ga8": "5 Zn at 2.68 to 2.80 Å and 8 Ga at 2.98 to 3.42 Å", "Ga9": "5 Zn at 2.57 to 2.93 Å and 7 Ga at 2.65 to 3.13 Å", "Ga10": "1 Cu at 2.61 Å, 4 Zn at 2.62 to 3.02 Å and 6 Ga at 2.89 to 3.06 Å", "Ga11": "5 Zn at 2.66 to 2.84 Å, 1 Cu at 2.68 Å and 5 Ga (3 at 2.78 to 2.91 and 2 at 3.32 to 3.36 Å)"}, "lowest_mixture_of_other_formulas": [{"formula": "Ga", "share_of_atoms": 0.586}, {"formula": "CuZn7", "space_group": "P-6m2", "share_of_atoms": 0.276, "formation_energy_eV_per_atom": -0.048, "structure_is_from": "Alexandria"}, {"formula": "Zn", "share_of_atoms": 0.138}], "energy_above_that_mixture_meV_per_atom": 99}, "structure": {"cell": {"a": 9.877, "b": 14.06, "c": 8.557, "beta": 125.38}, "sites": [["Cu", "2a", -0.0026, 0, -0.0088], ["Zn", "2a", 0.1908, 0, 0.3524], ["Zn", "4b", 0.0068, 0.3992, 0.187], ["Zn", "4b", 0.0682, 0.1202, 0.5584], ["Zn", "4b", 0.1045, 0.3022, 0.9871], ["Zn", "4b", 0.2122, 0.4061, 0.7955], ["Zn", "4b", 0.283, 0.2964, 0.3612], ["Ga", "2a", 0.2135, 0, 0.9276], ["Ga", "2a", 0.3073, 0, 0.705], ["Ga", "2a", 0.5052, 0, 0.4645], ["Ga", "2a", 0.605, 0, -0.0089], ["Ga", "2a", 0.8016, 0, 0.3906], ["Ga", "4b", 0.1006, 0.2982, 0.4938], ["Ga", "4b", 0.2369, 0.1382, 0.1756], ["Ga", "4b", 0.2925, 0.2138, 0.8852], ["Ga", "4b", 0.3806, 0.1606, 0.6061], ["Ga", "4b", 0.4564, 0.3566, 0.774], ["Ga", "4b", 0.402, 0.399, 0.1769]], "relaxed_in": "r²SCAN", "before_relaxation": {"source": "a calculated one from the Alexandria database", "space_group": "Cm", "cell": {"a": 10, "b": 14.118, "c": 8.636, "beta": 125.19}, "sites": [["Cu", "2a", 0, 0, 0], ["Zn", "2a", 0.1882, 0, 0.3772], ["Zn", "4b", 0.0148, 0.4031, 0.1778], ["Zn", "4b", 0.0915, 0.0952, 0.5635], ["Zn", "4b", 0.1091, 0.306, 0.9872], ["Zn", "4b", 0.2122, 0.4062, 0.7998], ["Zn", "4b", 0.3024, 0.3085, 0.3664], ["Ga", "2a", 0.2108, 0, 0.9059], ["Ga", "2a", 0.465, 0, 0.8472], ["Ga", "2a", 0.5005, 0, 0.4615], ["Ga", "2a", 0.7934, 0, 0.1505], ["Ga", "2a", 0.8006, 0, 0.4809], ["Ga", "4b", 0.0976, 0.2913, 0.4867], ["Ga", "4b", 0.2471, 0.1346, 0.1815], ["Ga", "4b", 0.2856, 0.2082, 0.8736], ["Ga", "4b", 0.376, 0.1569, 0.5988], ["Ga", "4b", 0.457, 0.3552, 0.7693], ["Ga", "4b", 0.4656, 0.3411, 0.1769]]}}, "notes_on_the_results": {"notes": ["The crystal's relaxation moved far from the starting structure.", "Started from a learned potential's guess instead, DFT ends with 23 of the 29 atoms over 0.15 Å from the places that are given, by up to 1.17 Å for Ga. That is 146 meV higher for all 29 atoms together.", "No lower state came from starting with parallel spins."]}, "run_times": {"relaxation_and_ground_state": ["The learned potential PET-MAD, first guess at the structure, which DFT may not use (29 atoms): 14 s on 4 vCPUs (AMD EPYC).", "r²SCAN single point, 10 runs (29 atoms): from 19 s (72 k-points, light settings) to 1.8 min (192 k-points) on 16 vCPUs (Intel Xeon), summing to 9.1 min.", "r²SCAN relaxation, 5 runs (29 atoms): from 55 s (36 k-points, 9 steps) to 4.3 min (192 k-points, 8 steps) on 16 vCPUs (Intel Xeon), summing to 11 min.", "r²SCAN single point with band energies (29 atoms, 96 k-points, bands at 156 k-points): 2.5 min on 16 vCPUs (Intel Xeon).", "Together these used 6.1 vCPU-hours."]}}